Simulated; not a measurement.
{"formula": "Mg5ZnO6", "space_group": "C2/m", "property": "Raman spectrum", "method": {"name": "harmonic modes at Γ, from force constants, Born charges and Raman tensors by perturbation theory in r²SCAN, with Placzek's formula for a powder's areas at 532 nm and 300 K, off resonance", "program": "The DFT code, with our own scripts for the modes, their symmetries and their areas", "known_error": "In our tests on 40 insulators, half of 110 measured Raman lines were met within 1.4%, and nine in ten within 7%; the line of largest area was the one that is measured strongest in 8 of 10 crystals (whose spectra we took from memory), and no efficiency was set against a measured one."}, "notes": ["Strongest means of largest area. Widths aren't calculated, and a narrow line may stand taller.", "Only a few kinds of bond are examined in naming a mode's motion, so it may also stretch others.", "The remaining notes are on the crystal's structure and ground state.", "The gap in r²SCAN is typically 20 to 30% too narrow, by our tests."], "caution": "Some of these results are doubtful; see the notes after them.", "structure": {"cell": {"a": 5.164, "b": 8.94, "c": 5.163, "beta": 109.51}, "sites": [["Mg", "2a", 0, 0, 0], ["Mg", "4g", 0, 0.3346, 0], ["Mg", "4h", 0, 0.1669, 0.5], ["Zn", "2d", 0, 0.5, 0.5], ["O", "4i", 0.2467, 0, 0.7535], ["O", "8j", 0.2472, 0.1687, 0.2479]], "relaxed_in": "r²SCAN", "starting_structure": "a calculated one from the Alexandria database"}, "values": {"lines_allowed_by_symmetry": 15, "strongest_line_cm-1": 528, "strongest_line_percent_of_area": 18, "strongest_line_efficiency_1e-9_per_cm_per_sr": 3.1, "total_efficiency_1e-9_per_cm_per_sr": 17, "lines": [{"frequency_cm-1": 289, "symmetry": "Bg", "area_percent_of_strongest": 1, "kinetic_energy_and_motion": "Mg 92%"}, {"frequency_cm-1": 302, "symmetry": "Bg", "area_percent_of_strongest": 5, "kinetic_energy_and_motion": "Mg 98%"}, {"frequency_cm-1": 342, "symmetry": "Ag", "area_percent_of_strongest": 48, "kinetic_energy_and_motion": "O 73%, Mg 27%"}, {"frequency_cm-1": 345, "symmetry": "Bg", "area_percent_of_strongest": 66, "kinetic_energy_and_motion": "O 95%"}, {"frequency_cm-1": 355, "symmetry": "Ag", "area_percent_of_strongest": 22, "kinetic_energy_and_motion": "Mg 69%, O 31%"}, {"frequency_cm-1": 375, "symmetry": "Bg", "area_percent_of_strongest": "<1", "kinetic_energy_and_motion": "Mg 99%"}, {"frequency_cm-1": 389, "symmetry": "Bg", "area_percent_of_strongest": 30, "kinetic_energy_and_motion": "O 94%; stretches Mg–O"}, {"frequency_cm-1": 403, "symmetry": "Ag", "area_percent_of_strongest": 75, "kinetic_energy_and_motion": "O 84%, Mg 16%; stretches Mg–O"}, {"frequency_cm-1": 423, "symmetry": "Ag", "area_percent_of_strongest": 12, "kinetic_energy_and_motion": "Mg 85%"}, {"frequency_cm-1": 431, "symmetry": "Bg", "area_percent_of_strongest": 17, "kinetic_energy_and_motion": "Mg 94%"}, {"frequency_cm-1": 475, "symmetry": "Bg", "area_percent_of_strongest": 17, "kinetic_energy_and_motion": "O 95%"}, {"frequency_cm-1": 498, "symmetry": "Bg", "area_percent_of_strongest": 11, "kinetic_energy_and_motion": "O 99%; stretches Mg–O"}, {"frequency_cm-1": 513, "symmetry": "Ag", "area_percent_of_strongest": 64, "kinetic_energy_and_motion": "O 98%"}, {"frequency_cm-1": 528, "symmetry": "Ag", "area_percent_of_strongest": 100, "kinetic_energy_and_motion": "O 100%; stretches Mg–O"}, {"frequency_cm-1": 575, "symmetry": "Ag", "area_percent_of_strongest": 96, "kinetic_energy_and_motion": "O 100%"}], "optical_modes_by_where_symmetry_allows_them": {"Raman": "7Ag + 8Bg", "infrared": "7Au + 11Bu"}, "mean_electronic_permittivity": 3.23}, "ground_state": {"method": "r²SCAN", "program": "dft", "energy_above_hull_meV_per_atom": 15, "magnetic_order": "none"}, "notes_on_the_results": {"notes": ["The line at 575 cm⁻¹ is 96% as strong as the strongest, so a small error could make them change places.", "In the vibration at 528 cm⁻¹, with the largest move of an atom taken as 0.1 Å, the first-order changes of length include −0.07 to +0.07 Å for Mg–O (2.08 to 2.11 Å long, and changing most at 2.10) and +0.04 Å for Zn–O (2.13 to 2.14 Å long).", "For the three strongest lines, the sites with at least 15% of the kinetic energy are: O1 (68%) and O2 (32%) in the Ag line at 528 cm⁻¹; O2 (70%) and O1 (30%) in the Ag line at 575 cm⁻¹; O1 (47%), O2 (37%) and Mg2 (16%) in the Ag line at 403 cm⁻¹. An element's sites are numbered in the structure's order.", "A separate calculation of its harmonic spectrum, by frozen waves, found no imaginary mode at its own wavevectors."]}, "run_times": {"this_property": ["r²SCAN DFPT Γ-point phonons, permittivity and Born charges with their ground state (12 atoms, 84 k-points, further k-points of its own for the field's response): 22 s on 16 vCPUs (AMD EPYC).", "r²SCAN DFPT Raman tensors and χ⁽²⁾ with their ground state (12 atoms, 3×3×3 k-mesh, 5×5×5 k-mesh for the density and further k-points of its own for the field's response): 78 s on 16 vCPUs (Intel Xeon).", "Together these used 27 vCPU-minutes."]}}